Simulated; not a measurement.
{"formula": "AsSe", "space_group": "Pmma", "property": "relaxed structure and formation energy", "method": {"name": "r²SCAN+rVV10", "program": "dft", "known_error": "On layered crystals in our tests, it missed measured formation enthalpies by 0.08 eV per atom and volumes by 1.9% on average. Its competing phases and elements may have used any of our builds. Put on one zero, their energies agreed within 0.13 meV per atom in nine of ten, but about one magnetic run in fifty ended in another state."}, "notes": ["A learned potential took the relaxation's first steps, and DFT finished it. No distortion of lower symmetry was looked for, except any that an order of spins or orbitals brings, so the crystal may be unstable against one.", "The hull is built from a list of measured and predicted phases of these elements, in the same method. Most of those were relaxed by a learned potential and then loosely by DFT, which in a few left the potential's cell as it was.", "The states at the Fermi level are averaged over about 0.1 eV.", "The formation energy is relative to grey As and trigonal Se."], "structure": {"cell": {"a": 5.4, "b": 3.489, "c": 6.247}, "sites": [["As", "2e", 0.25, 0, 0.0135], ["Se", "2f", 0.25, 0.5, 0.2799]], "relaxed_in": "r²SCAN+rVV10", "before_relaxation": {"source": "a calculated one from the Alexandria database", "space_group": "Pmma", "cell": {"a": 5.517, "b": 3.54, "c": 6.9}, "sites": [["As", "2e", 0.25, 0, 0.0146], ["Se", "2f", 0.25, 0.5, 0.2581]]}}, "values": {"formation_energy_eV_per_atom": -0.009, "energy_above_hull_meV_per_atom": 105, "cohesive_energy_eV_per_atom": 2.89, "band_gap_eV": 0.0, "states_at_fermi_level_per_eV_per_atom": 0.1, "unenhanced_sommerfeld_coefficient_mJ_per_K2_per_mol_of_atoms": 0.24, "density_g_per_cm3": 4.34, "volume_Å3_per_atom": 29.42, "magnetic_order": "none", "dimensions_of_bonding": 2, "is_polar": false, "nearest_neighbours_Å": {"As–Se": 2.41}, "neighbours": {"As": "2 Se at 2.41 Å (93° apart) and 2 As at 2.71 Å", "Se": "2 As at 2.41 Å (93° apart)"}, "lowest_mixture_of_other_formulas": [{"formula": "As2Se3", "space_group": "P2_1/c", "share_of_atoms": 0.833, "formation_energy_eV_per_atom": -0.137, "structure_is_from": "the Materials Project"}, {"formula": "As", "share_of_atoms": 0.167}], "energy_above_that_mixture_meV_per_atom": 105}, "measured": ["Measured on As4Se4 (monoclinic, P21/c): density 4.811 g/cm³.", "Measured on As4Se4 (monoclinic, P21/c): formation enthalpy -154 kJ/mol (298.15 K).", "Measured on As50Se50 (amorphous): optical gap 1.55 eV (298 K, photon energy where absorption coefficient is about 8 cm-1, optical transmission).", "Measured on As50Se50 (amorphous): optical gap 1.55 eV (298 K, glass; edge at 15% transmission, 0.178 cm thick (absorption about 8 cm-1), optical transmission).", "Measured on AsSe (amorphous): optical gap 2.0 eV (approximate).", "Measured on AsSe (P21/c): volume 26.63 Å³/atom (diffraction).", "Measured on AsSe (P21/c): volume 26.65 Å³/atom (diffraction).", "Measured on AsSe (P21/c): volume 26.61 Å³/atom (diffraction)."], "notes_on_the_results": {"notes": ["The strongest bonds, judged by their lengths, form layers, and the shortest contact between those is Se–Se at 3.85 Å.", "Another structure of this formula, a measured one (COD 9013605) in space group P2_1/c, made of separate As₄Se₄ molecules, lies 100 meV per atom below the crystal. That structure has a formation energy of −0.108 eV per atom and 26.9 Å³ per atom, and is listed with 32 atoms in its primitive cell. On its own mesh of k-points, that structure's gap is 1.4 eV in r²SCAN+rVV10.", "No moments survive from a start with parallel spins.", "It has no gap, as the valence and conduction bands overlap, by at least 0.55 eV."]}, "run_times": {"relaxation_and_ground_state": ["The learned potential PET-MAD, first guess at the structure, which DFT may not use (4 atoms): 11 s on 4 vCPUs (AMD EPYC).", "r²SCAN+rVV10 single point, 3 runs (4 atoms): from 4 s (280 k-points, light settings) to 8 s (80 k-points, spin-polarised) on 4 vCPUs (Intel Xeon), summing to 19 s.", "r²SCAN+rVV10 relaxation, 2 runs (4 atoms): 11 s (320 k-points, 6 steps) and 16 s (280 k-points, 9 steps) on 4 vCPUs (Intel Xeon).", "r²SCAN+rVV10 relaxation (4 atoms, 1,764 k-points, 7 steps): 17 s on 16 vCPUs (Intel Xeon).", "r²SCAN+rVV10 single point with band energies, 2 runs (4 atoms, 400 k-points): 10 s (bands at 315 k-points) and 21 s (bands at 1,001 k-points) on 16 vCPUs (Intel Xeon).", "r²SCAN+rVV10 single point with band energies, 2 runs (4 atoms, 400 k-points): 7 s (bands at 18 k-points) and 8 s (bands at 7 k-points) on 4 vCPUs (Intel Xeon).", "Together these used 18 vCPU-minutes."]}}